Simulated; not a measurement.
{"formula": "Ti3Rh3Ga2", "space_group": "R3m", "property": "electric field gradients and quadrupole couplings", "method": {"name": "r²SCAN", "program": "dft", "known_error": "In our tests on 74 crystals, none a known magnet or with a U, 83 quadrupole couplings lay typically 10% from the measured ones, but small ones can be far off, and in four salts with nearly degenerate d orbitals Fe's Mössbauer splittings were mostly 1.6 to 3 times too large."}, "notes": ["The gradients are for atoms at rest. Vzz is the tensor's principal value of largest size. A coupling is the size of eQVzz/h, for the isotope's tabulated quadrupole moment Q (Stone, IAEA, INDC(NDS)-0833, 2021). A site's number counts its element's sites in the structure's order.", "The gradients are those of the magnetic state, whose order, uneven filling of the orbitals or slight distortion can give a site a gradient or an asymmetry that the structure's symmetry forbids. Where it makes a site's atoms differ, the largest is given. An NQR line leaves out the hyperfine field of that order, which would split it.", "The remaining notes are on the crystal's structure and ground state.", "r²SCAN can give a metal moments that are too large, or that the real one lacks, and can choose the wrong order."], "caution": "The crystal's structure or ground state is in some doubt; see the notes after the results.", "values": {"sites": {"Ti1": {"Vzz_1e21_V_per_m2": 1.71, "asymmetry": 0.0, "isotope": "49Ti", "quadrupole_coupling_size_MHz": 10.2, "highest_NQR_line_MHz": 2.18}, "Ti2": {"Vzz_1e21_V_per_m2": -0.21, "asymmetry": 0.0, "isotope": "49Ti", "quadrupole_coupling_size_MHz": 1.28, "highest_NQR_line_MHz": 0.273}, "Ti3": {"Vzz_1e21_V_per_m2": -1.11, "asymmetry": 0.0, "isotope": "49Ti", "quadrupole_coupling_size_MHz": 6.64, "highest_NQR_line_MHz": 1.42}, "Rh1": {"Vzz_1e21_V_per_m2": -0.76, "asymmetry": 0.0}, "Rh2": {"Vzz_1e21_V_per_m2": 0.23, "asymmetry": 0.0}, "Rh3": {"Vzz_1e21_V_per_m2": -0.36, "asymmetry": 0.0}, "Ga1": {"Vzz_1e21_V_per_m2": 0.46, "asymmetry": 0.0, "Vzz_axis": "along c (along its bonds to Rh and Ti)", "isotope": "69Ga", "quadrupole_coupling_size_MHz": 1.92, "highest_NQR_line_MHz": 0.96}, "Ga2": {"Vzz_1e21_V_per_m2": -0.11, "asymmetry": 0.0, "Vzz_axis": "along c (towards a neighbouring Rh)", "isotope": "69Ga", "quadrupole_coupling_size_MHz": 0.452, "highest_NQR_line_MHz": 0.226}}}, "structure": {"cell": {"a": 4.332, "c": 21.368}, "sites": [["Ti", "3a", 0, 0, 0], ["Ti", "3a", 0, 0, 0.1264], ["Ti", "3a", 0, 0, 0.5046], ["Rh", "3a", 0, 0, 0.3762], ["Rh", "3a", 0, 0, 0.6276], ["Rh", "3a", 0, 0, 0.8777], ["Ga", "3a", 0, 0, 0.254], ["Ga", "3a", 0, 0, 0.7499]], "relaxed_in": "r²SCAN", "starting_structure": "a calculated one from the Alexandria database"}, "ground_state": {"method": "r²SCAN", "program": "dft", "energy_above_hull_meV_per_atom": 15, "magnetic_order": "ferromagnetic", "kind_of_order_is_decided_in_this_method": false}, "notes_on_the_results": {"notes": ["By Löwdin's projections, Ga1's p orbital along the axis of Vzz holds 0.85 electrons, and the two across it 0.88 each on average; Ga2's p orbital along the axis of Vzz holds 0.92 electrons, and the two across it 0.89 each on average. These counts move charge from anions to cations, so they compare only between sites with like neighbours, and to about 0.03 electron. In our tests an imbalance of under 0.2 electron followed the gradient poorly.", "At Ti1, Ti2, Ti3, Rh1, Rh2 and Rh3, a coarser mesh of k-points may change the gradient by up to a quarter, or by 0.04 × 10²¹ V/m² where it is small.", "The remaining notes are on the crystal's structure and ground state.", "The magnetic order is undecided, since the lowest states are too close to rank with confidence."]}, "run_times": {"this_property": ["r²SCAN single point with electric field gradients, 2 runs (8 atoms, spin-polarised): 71 s (1,728 k-points) and 1.8 min (4,000 k-points) on 16 vCPUs.", "r²SCAN single point (8 atoms, 1,024 k-points, spin-polarised): 44 s on 16 vCPUs (AMD EPYC).", "Together these used 60 vCPU-minutes."]}}